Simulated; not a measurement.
{"formula": "CdZnGe2As4", "space_group": "I-4", "property": "Seebeck coefficient against doping and temperature", "of": {"carriers": "holes"}, "method": {"name": "Boltzmann equation at a constant relaxation time, on r²SCAN's bands with spin–orbit coupling", "program": "The DFT code and BoltzTraP2 26.3.1", "known_error": "In our tests on 18 doped crystals with gaps under 1 eV in r²SCAN, it missed 76 measured coefficients by 24 μV/K in the median, and nine in ten by under 100."}, "notes": ["BoltzTraP2 interpolated the bands from 191 k-points that symmetry leaves distinct, and misses further points near the edges by about 3 meV.", "The undoped values hang on the gap, and the coefficient above all on the assumption that electrons and holes have the same relaxation time. At 300 K they hold only for a perfect crystal, since a real one's defects can outnumber so few carriers.", "Each mass is that of one parabolic band with as many holes and the same conductivity or Seebeck coefficient. Those are of the holes alone, and count the undoped crystal's own among them.", "The values without an axis are for grains of all orientations side by side.", "While one sign of carrier conducts, the coefficient depends on how the relaxation time changes with energy, and not on its length. The second set of values has scattering in proportion to the density of states, which in doped crystals missed measurements by more, nearly always falling short, and sometimes had the wrong sign.", "Doping only moves the Fermi level in the static crystal's bands, which is crude at 10²¹ per cm³. Phonon drag and polarons are left out, and whether the crystal can be so doped or so heated isn't calculated."], "caution": "Some of these results are doubtful; see the notes after them.", "values": {"net_doping_per_cm3": [1e+18, 1e+19, 1e+20, 1e+21], "seebeck_coefficient_microvolt_per_K": {"300 K": [416, 238, 105, 43], "600 K": [121, 351, 190, 81], "900 K": [-77, 280, 251, 112]}, "seebeck_coefficient_with_scattering_by_density_of_states_microvolt_per_K": {"300 K": [248, 129, 48, 14], "600 K": [-256, -103, 92, 28], "900 K": [-129, -212, 10, 42]}, "seebeck_coefficient_by_axis_microvolt_per_K": {"a": {"300 K": [430, 245, 104, 44], "600 K": [122, 352, 189, 83], "900 K": [-79, 281, 252, 114]}, "c": {"300 K": [395, 226, 108, 41], "600 K": [119, 348, 190, 78], "900 K": [-73, 279, 250, 109]}}, "conductivity_over_relaxation_time_1e18_per_ohm_m_s": {"300 K": [0.072, 0.68, 6.0, 49], "600 K": [0.13, 0.61, 5.7, 48], "900 K": [0.65, 0.71, 5.4, 46]}, "conductivity_over_relaxation_time_by_axis_1e18_per_ohm_m_s": {"a": {"300 K": [0.066, 0.64, 5.9, 47], "600 K": [0.12, 0.59, 5.5, 47], "900 K": [0.62, 0.69, 5.2, 45]}, "c": {"300 K": [0.086, 0.75, 6.4, 52], "600 K": [0.14, 0.66, 6.1, 51], "900 K": [0.69, 0.77, 5.7, 48]}}, "undoped_seebeck_coefficient_microvolt_per_K": {"300 K": -344, "600 K": -169, "900 K": -116}, "undoped_seebeck_coefficient_with_scattering_by_density_of_states_microvolt_per_K": {"300 K": -386, "600 K": -173, "900 K": -111}, "undoped_seebeck_coefficient_by_axis_microvolt_per_K": {"a": {"300 K": -348, "600 K": -170, "900 K": -119}, "c": {"300 K": -337, "600 K": -168, "900 K": -112}}, "undoped_conductivity_over_relaxation_time_1e18_per_ohm_m_s": {"300 K": 0.0068, "600 K": 0.2, "900 K": 0.75}, "undoped_conductivity_over_relaxation_time_by_axis_1e18_per_ohm_m_s": {"a": {"300 K": 0.0064, "600 K": 0.19, "900 K": 0.72}, "c": {"300 K": 0.0076, "600 K": 0.22, "900 K": 0.8}}, "undoped_carriers_of_each_sign_per_cm3": {"300 K": 7500000000000000.0, "600 K": 3.1e+17, "900 K": 1.7e+18}, "fermi_level_below_the_valence_band_top_eV": {"300 K": [-0.05, 0.02, 0.12, 0.36], "600 K": [-0.17, -0.05, 0.09, 0.35], "900 K": [-0.27, -0.15, 0.04, 0.33]}, "conductivity_mass_in_electron_masses": {"300 K": [0.39, 0.41, 0.47, 0.58], "600 K": [0.46, 0.47, 0.49, 0.59], "900 K": [0.51, 0.51, 0.53, 0.61]}, "seebeck_mass_in_electron_masses": {"300 K": [0.55, 0.61, 0.83, 1.4], "600 K": [0.81, 0.82, 0.95, 1.4], "900 K": [1.0, 1.0, 1.1, 1.4]}, "highest_power_factor_over_relaxation_time_1e10_W_per_m_K2_s": {"300 K": 8.9, "600 K": 31, "900 K": 58}, "doping_at_that_power_factor_per_cm3": {"300 K": 1e+21, "600 K": 1e+21, "900 K": 9e+20}, "seebeck_coefficient_at_that_power_factor_microvolt_per_K": {"300 K": 43, "600 K": 81, "900 K": 116}, "with_a_coefficient_of_at_least_100_microvolt_per_K": {"highest_power_factor_over_relaxation_time_1e10_W_per_m_K2_s": {"300 K": 6.8, "600 K": 30}, "doping_at_that_power_factor_per_cm3": {"300 K": 1e+20, "600 K": 6e+20}, "seebeck_coefficient_at_that_power_factor_microvolt_per_K": {"300 K": 100, "600 K": 101}}, "gap_of_these_bands_eV": 0.25}, "structure": {"cell": {"a": 5.818, "c": 11.29}, "sites": [["Cd", "2a", 0, 0, 0], ["Zn", "2c", 0, 0.5, 0.25], ["Ge", "2b", 0, 0, 0.5], ["Ge", "2d", 0, 0.5, 0.75], ["As", "8g", 0.2352, 0.2386, 0.6298]], "relaxed_in": "r²SCAN", "starting_structure": "a calculated one from the Open Quantum Materials Database"}, "ground_state": {"method": "r²SCAN", "program": "dft", "energy_above_hull_meV_per_atom": 10, "magnetic_order": "none"}, "notes_on_the_results": {"notes": ["The undoped crystal's own electrons and holes change the coefficient by 10 μV/K or more up to 10¹⁹ per cm³ at 600 K and up to 10¹⁹ at 900 K, and the second set's often at heavier doping and lower temperature too. Those values, of which some even have their sign reversed, hang on the gap, and on giving electrons and holes the same relaxation time. r²SCAN usually makes a gap too narrow. HSE06 gives these bands a gap of 0.69 eV.", "The bands have a gap of 0.25 eV, against a gap of 0.32 eV without spin–orbit coupling.", "Within 0.3 eV of their top, the valence bands have maxima at Γ (one valley) and at Γ (one valley, 0.05 eV lower).", "The highest power factor is sought among the dopings of 10¹⁷ to 10²¹ per cm³ that give the coefficient the carriers' own sign, and leave the Fermi level within 0.5 eV of the gap. At 300 and 600 K it is still rising at one of those limits. At 300 and 600 K its coefficient is under 100 μV/K in size, so the carriers' own conduction of heat would leave a poor thermoelectric.", "The remaining notes are on the crystal's structure and ground state.", "In r²SCAN, a gap as narrow as this crystal's is often half the real one, or less."]}, "run_times": {"this_property": ["r²SCAN+SOC single point with band energies, 4 runs (8 atoms, 5×5×5 k-mesh): from 15 s (bands at 15 k-points) to 35 s (bands at 94 k-points) on 16 vCPUs (AMD EPYC), summing to 1.8 min.", "BoltzTraP2, band interpolation and Boltzmann transport (8 atoms, 10 bands, 191 irreducible k-points): 11 s on 4 vCPUs (AMD EPYC).", "BoltzTraP2, band interpolation and search for valleys (8 atoms, 10 bands, 191 irreducible k-points): 9 s on 4 vCPUs (AMD EPYC).", "Together these used 30 vCPU-minutes."]}}